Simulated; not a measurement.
{"formula": "NaLiSnO3", "space_group": "C2/m", "property": "refractive index and optical absorption", "method": {"name": "r²SCAN by independent particles, moved to HSE06's gap, without excitons, local fields, phonons or spin–orbit coupling", "program": "dft", "known_error": "In our tests on 54 crystals with direct gaps over 1.2 eV, it missed the refractive index measured below the gap by 3% on average, while Abbe numbers were about a quarter too high, and absorption near the edge was often only half the measured."}, "notes": ["The remaining notes are on the crystal's structure and ground state.", "The gap in r²SCAN is typically 20 to 30% too narrow, by our tests."], "values": {"refractive_index_at_long_wavelengths": 1.78, "electronic_permittivity": 3.17, "refractive_index_at_589_nm": 1.81, "refractive_index_at_589_nm_by_polarisation": {"perpendicular to the ab plane": 1.77, "along a": 1.82, "along b": 1.83}, "birefringence_at_long_wavelengths": 0.049, "birefringence_at_589_nm": 0.053, "abbe_number": 41, "onset_of_direct_absorption_at_1_per_μm_eV": 5.01, "onset_above_band_gap_eV": 0.25, "onset_of_direct_absorption_at_10_per_μm_eV": 5.44, "direct_absorption_at_589_nm_per_μm": 0, "efficiency_of_an_ideal_solar_cell_0.5_μm_thick_by_direct_absorption_percent": 0.0}, "structure": {"cell": {"a": 5.429, "b": 9.311, "c": 5.5, "beta": 107.66}, "sites": [["Na", "4g", 0, 0.3438, 0], ["Li", "2a", 0, 0, 0], ["Li", "2d", 0, 0.5, 0.5], ["Sn", "4h", 0, 0.1671, 0.5], ["O", "4i", 0.1994, 0, 0.7295], ["O", "8j", 0.2425, 0.3269, 0.7118]], "relaxed_in": "r²SCAN", "starting_structure": "a calculated one from the Open Quantum Materials Database"}, "ground_state": {"method": "r²SCAN", "program": "dft", "energy_above_hull_meV_per_atom": 8, "magnetic_order": "none"}, "notes_on_the_results": {"notes": ["Every transition is moved up by 0.98 eV, which makes the least direct gap 4.88 eV, as in HSE06. The band gap in HSE06 is 4.77 eV, and without phonons nothing is absorbed between the two.", "The transition across r²SCAN's least direct gap, at Γ, is forbidden or nearly so: its Kane energy 2|p|²/m is under 0.01 eV. The first transition at that point whose mean Kane energy is 1 eV or more lies 0.13 eV higher.", "Some polarisation reaches 1 per μm at 4.98 eV, and at 5.13 eV all of them do, a spread of 0.15 eV. The first polarisation lies at 53° from a and the last at 34° from a, 87° apart.", "Up to 12 eV, the mean ε₂, smoothed by 0.1 eV, has peaks of 1.8 at 7.2 eV and 4.4 at 9.5 eV.", "The onsets share the error of HSE06's gap. In our tests on crystals other than halides to which it gave 4 to 6 eV, HSE06 missed 14 measured band gaps by 0.4 eV on average, nearly always too narrow, and 28 edges of absorption by as much, either way."]}, "run_times": {"this_property": ["HSE06 single point with band energies (12 atoms, 36 k-points, bands at 6 k-points): 13 s on 16 vCPUs (Intel Xeon).", "r²SCAN single point with independent-particle optics (12 atoms, 135 k-points, 76 bands, k·p interpolation between the k-points): 43 s on 4 vCPUs (Intel Xeon).", "r²SCAN single point with independent-particle optics (12 atoms, 135 k-points, 1 k-point for the optics, 20 empty bands): 20 s on 4 vCPUs (Intel Xeon).", "Together these used 7.7 vCPU-minutes."]}}